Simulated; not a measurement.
{"formula": "InSb2S4I", "space_group": "C2/m", "property": "spin–orbit splittings at the band edges", "method": {"name": "r²SCAN with spin–orbit coupling", "program": "dft", "known_error": "In our tests on 11 semiconductors with no atom heavier than tellurium, r²SCAN's split-off energies were typically 5% under the measured ones (in Carrier and Wei, arXiv:cond-mat/0403409), while its gaps are usually too narrow, and its spin splittings have had only one test against measurement (Sakano et al., arXiv:1205.3005)."}, "notes": ["The bands, and so the gap, were made self-consistent with spin–orbit coupling, with no atom moved.", "The crystal has an inversion, which with time reversal keeps every level twofold, so no band's spins are split.", "Coordinates of k are in the reciprocal axes of the conventional cell.", "The remaining notes are on the crystal's structure and ground state.", "Without spin–orbit coupling, a narrow gap in r²SCAN+rVV10 of a compound of Sb, Te, Hg or Tl can be too wide as well as too narrow.", "With spin–orbit coupling a gap in r²SCAN+rVV10 is usually too narrow, so it needn't be nearer the real one than the gap without."], "values": {"r²SCAN_gap_without_the_coupling_eV": 1.05, "r²SCAN_gap_with_the_coupling_eV": 0.94, "valence_top_at": "zone-boundary point k = (1, 0, 0)", "conduction_bottom_at": "near k = (0.31, 0, −0.37)", "valence_spin_splitting_meV": 0, "valence_spin_splitting_coefficient_α_eV_Å": 0, "conduction_spin_splitting_meV": 0, "conduction_spin_splitting_coefficient_α_eV_Å": 0}, "structure": {"cell": {"a": 12.59, "b": 3.851, "c": 9.307, "beta": 115.44}, "sites": [["In", "2a", 0, 0, 0], ["Sb", "4i", 0.217, 0, 0.7641], ["S", "4i", 0.1665, 0, 0.2903], ["S", "4i", 0.3781, 0, 0.0545], ["I", "2d", 0, 0.5, 0.5]], "relaxed_in": "r²SCAN+rVV10", "starting_structure": "a calculated one, made by putting other elements into a structure from the Materials Project or the Crystallography Open Database and relaxing it with the learned potential PET-OMat"}, "ground_state": {"method": "r²SCAN+rVV10", "program": "dft", "energy_above_hull_meV_per_atom": 35, "magnetic_order": "none"}, "notes_on_the_results": {"notes": ["Without the coupling, neither edge is a threefold level that lies clear of the other bands, so no split-off energy is given."]}, "run_times": {"this_property": ["r²SCAN single point, 2 runs (8 atoms): 8 s (54 k-points) and 21 s (225 k-points) on 4 vCPUs (Intel Xeon).", "r²SCAN single point with band energies, 3 runs (8 atoms, 54 k-points): from 8 s (bands at 22 k-points) to 16 s (bands at 107 k-points) on 4 vCPUs (Intel Xeon), summing to 37 s.", "r²SCAN+SOC single point with band energies (8 atoms, 54 k-points, with a search for the band edges over many further k-points): 12 s on 16 vCPUs (Intel Xeon).", "Together these used 7.6 vCPU-minutes."]}}